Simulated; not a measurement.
{"formula": "URu2Zn", "space_group": "P4/mmm", "property": "orbital make-up of the electronic states", "method": {"name": "r²SCAN, with Löwdin's projections of the states", "program": "our DFT code", "known_error": "In our tests on 61 crystals, our DFT code and VASP agreed within 0.05 eV on a centre and 1 point on a share nine times in ten, but another choice of orbitals often changes a share by 10 to 60% of itself, and typically moves a centre by 0.1 eV, or by 0.3 for an early metal's d and 0.7 for a metal's p."}, "notes": ["Our DFT code projects the states on free atoms' orbitals, made orthogonal by Löwdin's method, and our own script averages over energy, so counts and shares are approximate.", "A shell's centre is the mean energy of the middle 80% of its filled states, over all its element's atoms, and its marks are the means around their 10% and 90% points. Its count includes its share of the bonds, so a formally empty shell has one too.", "In our tests against measurement (in arXiv:1505.05245 and arXiv:2007.11150), r²SCAN put the d states of Zn and Cd 1.6 to 3.2 eV too high.", "Energies are from the Fermi level, and states are counted down to −12 eV, or −17 for U 6d and Zn 3d. A shell may have gaps between its marks, so its centre is a mean and needn't be a level. Weight in a distant band can pull a mark far out, and the centre too.", "In reality the 5f states of U are much changed by spin–orbit coupling and by correlation, which are left out, so their figures are only a rough guide.", "Densities of states are of both spins, and are converged to about 5%, except beside narrow peaks and in dips. Those at the Fermi level are averaged over about 0.1 eV, so beside a steep edge they take in its tail.", "The rest of the states lies in shells that aren't named, such as most elements' outer s, or in no orbital, as between the atoms. Most metals' empty p shells aren't projected on, so their neighbours' counts and shares take in part of that weight.", "The d shell of U is wide enough to take in part of the neighbours' states, so its weight in the filled states and at the Fermi level can be too high.", "The remaining notes are on the crystal's structure and ground state.", "A partly filled 5f shell has several states in r²SCAN, and a calculation can end in one that is up to 0.1 eV per atom above the lowest, with another gap and another ranking of the magnetic orders. In our tests, r²SCAN's volumes for metals with moments on uranium ran from 4% too small to 7% too large.", "DFT can miss strong correlation in the 5f bands of uranium, so the real states at the Fermi level may be quite different.", "r²SCAN can give a metal moments that are too large, or that the real one lacks, and can choose the wrong order."], "caution": "The crystal's structure or ground state is in some doubt; see the notes after the results.", "structure": {"cell": {"a": 4.208, "c": 3.549}, "sites": [["U", "1a", 0, 0, 0], ["Ru", "2e", 0, 0.5, 0.5], ["Zn", "1c", 0.5, 0.5, 0]], "relaxed_in": "r²SCAN", "starting_structure": "a calculated one from the Alexandria database"}, "values": {"filled_shells": {"U 6d": {"electrons_per_atom": 3.3, "centre_eV": -3.6, "lower_mark_eV": -6.1, "upper_mark_eV": -1.2}, "U 5f": {"electrons_per_atom": 2.9, "centre_eV": -1.82, "lower_mark_eV": -3.7, "upper_mark_eV": -0.3}, "Ru 4d": {"electrons_per_atom": 7.3, "centre_eV": -2.75, "lower_mark_eV": -4.7, "upper_mark_eV": -1.1}, "Zn 3d": {"electrons_per_atom": 9.9, "centre_eV": -7.56, "lower_mark_eV": -7.7, "upper_mark_eV": -7.2}}, "states_at_the_fermi_level_per_eV_per_atom": 0.49, "mean_states_per_eV_per_atom_in_ranges_from_the_fermi_level": {"−1.5 to 0 eV": 0.77, "−0.3 to 0 eV": 0.42, "0 to 0.3 eV": 0.99, "0 to 1.5 eV": 2.14}, "shares_at_the_fermi_level_percent": {"U 5f": 70, "Ru 4d": 16, "U 6d": 6, "the rest": 7}, "states_at_the_fermi_level_per_eV_per_atom_of_its_element": {"U 6d": 0.12, "U 5f": 1.38, "Ru 4d": 0.16, "Zn 3d": 0.009}}, "ground_state": {"method": "r²SCAN", "program": "our DFT code", "energy_above_hull_meV_per_atom": 0, "magnetic_order": "ferromagnetic"}, "notes_on_the_results": {"notes": ["Within 1.5 eV of the Fermi level the density of states, per eV and atom and averaged over about 0.1 eV, is highest (3.03) at +0.80 eV. It stays above half of that from +0.28 to +1.43 eV. Within 1.5 eV of the Fermi level it is lowest (0.41) at −0.10 eV.", "The remaining notes are on the crystal's structure and ground state.", "The ground state's moments on uranium are the spins alone, without the orbital moments that spin–orbit coupling brings. The real moments on uranium, and their order, may be quite different, and in many such metals they vanish.", "The moments vanish in a run with spin–orbit coupling, so the magnetic order that is given may exist only without it."]}, "run_times": {"this_property": ["Our DFT code, r²SCAN single point with density of states (4 atoms, 810 k-points, 4,864-point k-mesh for the density of states, spin-polarised): 52 s on 4 vCPUs (Intel Xeon)."]}}